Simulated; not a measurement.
{"step": "Al(CH3CH(CH2)CH3)3* → Al(CH3CH(CH2)CH3)2* + CH3CH(CH2)CH3*", "covered_by": "I*, 10 in the cell, or 5.5 a nm²", "abbreviations": {"CH3CH(CH2)CH3": "isobutyl, C4H9"}, "face": "θ-CuAl₂(001)", "about": "Part of a network of reactions for the thermal atomic layer deposition of CuAl2 on itself. The slab was cut from the crystal at rev-vdW-DF2's lattice (a = 6.044, c = 4.870 Å), and is 7.1 Å thick, with its lowest 55% of atoms held and Al outermost. In rev-vdW-DF2 it had the lowest surface energy of 29 endings of 9 low-index faces that aren't polar, each in its smallest cell, at chemical potentials midway between those of the film's equilibria with its two neighbouring solids. In rev-vdW-DF2's tests of this slab with Cl, CO and an adatom, a finer k-mesh than the energies' moved an energy of adsorption by up to 0.07 eV (5.8%), a wider cell (where the site was the same) by 0.02 eV (1.8%), and more held layers by 0.10 eV (8.0%), where the percentages are of those energies' mean size. The film is taken to be this form of the crystal, though it may grow in another, or be amorphous.", "method": "Plane-wave PAW DFT in our DFT code. rev-vdW-DF2 made the structures and vibrations, from starts that learned potentials proposed, and r²SCAN+rVV10, optB88-vdW and RPBE are single points on those structures. optB88-vdW is close kin to rev-vdW-DF2, so their agreement shows little. RPBE has no dispersion, so it binds large fragments too weakly, to the slab and to each other. A star marks what is adsorbed. Energies are electronic, with no zero-point energy unless they say so. PET-MAD ran with D3 dispersion. The slab is Al80Cu30, with its lowest 60 atoms held, in a cell of 1.83 nm² by 30 Å, with a dipole correction. Its k-mesh is 2×2 shifted for structures and 3×3 for energies, which are extrapolated from a Gaussian smearing of 0.2 eV. Each energy had a search for lower electronic states. rev-vdW-DF2's also tested for a magnet, and the other methods have spin only where it found one. In a bond or a structure the slab's atoms are marked (s) and the layer's (l), and z is from the slab's highest atom under the layer alone. Atoms count as bonded within 1.22 times the sum of their covalent radii plus 0.1 Å, and hollows of different stacking aren't told apart. Wavenumbers are with the slab held still, so by the reduced mass the stretch of a bond to one of its atoms is too low, by up to about half where that atom is much the lighter. The layer is held still too, so the stretch of a heavy atom's bond to one of its light atoms can be several times too low. The layer's copies are spectators, and whatever the equation names is added to them. Every structure has that same count, which stay whole on the slab but are arranged anew, and its energy is taken against the layer alone, as its own search arranged it, which needn't be the lowest way. What is added can squeeze the spectators into the rest of a small cell, which can cost more than on a wide face at this coverage. Only a metal atom that is added, bare or in a complex, may bond to spectators, and not if one of its ligands is their like. Any other bond to one counts as another species, and so as another step. Whether such a layer would form, or last at a process's temperature, isn't tested here. Each reactant and product is at its lowest found, in a cell of its own with the whole layer. But Al(CH3CH(CH2)CH3)3* was sought by landing the free molecule, so a lower form may lie behind a barrier. A path may pass through such a form, and the values still count from the given one.", "the_layer_alone_in_rev-vdW-DF2": {"copies_by_their_bonds": {"I to 2 Al": 7, "I to 1 Al": 3}}, "search": "The learned potential PET-MAD began 18 scans and 40 guesses with the bonds half made, tried tops in 112 further arrangements of the spectators, and refined the lowest. DFT tried 1 of its lowest paths, and a lower one may exist. Moves between sites, of the spectators too, are taken to be faster than the step.", "known_errors": ["Against 15 barriers of small molecules on Ru, Rh, Ir and NiAl, derived from measurements (three are those of functionals that match molecular beams, one of them RPBE), the mean absolute error was 0.41 eV (46% of the mean size) in rev-vdW-DF2, 0.50 (55%) in r²SCAN+rVV10, 0.35 (39%) in optB88-vdW and 0.16 (18%) in RPBE. On average rev-vdW-DF2 put the 7 from the gas 0.56 eV (77%) too low, the 5 splittings on the surface 0.29 eV (31%) too low and the 3 recombinations 0.28 eV (22%) too high. In rev-vdW-DF2, 29 differences between them of over 0.2 eV (0.87 on average) were 58% off, and 86% had the right sign. So rev-vdW-DF2 missed our pass mark (0.2 eV and 25%, with differences under 50% off and 85% right in sign). RPBE met it. Trends between faces are barely tested. No measured case had a halogen, a precursor or a large ligand, or was on Mo or a silicide.", "In all 26 whole reactions that were checked against tabulated enthalpies (of metal halides, carbonyls and RuO₄), all four methods put the way from the gaseous precursor to the film too far uphill, by a mean 1.6 to 1.9 eV a molecule (47% to 57% of the mean size). Their spread doesn't show this error, and how it's shared among the steps is unknown.", "That check is of clean faces. Among spectators only two values were checked, water's binding among O on Ru and CO's barrier to burning among O on Rh (with 0.44 of a layer, against the measured 0.5), and the mean absolute error was 0.18 eV (20% of the mean size) in rev-vdW-DF2, 0.33 (37%) in r²SCAN+rVV10, 0.18 (21%) in optB88-vdW and 0.27 (30%) in RPBE. These are too few for a pass.", "A lower arrangement may exist. A fragment that is no step's reactant has seldom had such a start.", "Of 161 random states and tops on covered faces, a search twice as long from another seed found one lower by over 0.1 eV for 29 (18%), by 1.12 eV at most, and only a higher one for 25. It found one for 1 of the 2 that had none.", "In 14 random cases with no spin in the narrower cells, VASP's r²SCAN+rVV10 gave the saddles' heights over their two ends within 0.008 eV of this program's on average (1.0% of their mean size), and 0.04 eV at worst."], "outcome": "On the lowest proposed path DFT couldn't converge this step's saddle, so the barrier is only an estimate, which may be too high or too low. The top is no stationary point: DFT relaxed it with its reacting coordinates held where PET-MAD's path was highest, and with springs on any other bond within the adsorbate that was about to part. Its distances from the slab were held too, as a first relaxation slid away from that point or was otherwise unsound. ", "in_rev-vdW-DF2": {"apart": {"Al(CH3CH(CH2)CH3)3*": "it lies clear of the slab; Al to a spectator's I"}, "at_the_top": {"bonds_to_the_slab_Å": {"C15–Al(s)": [2.22]}, "own_bonds_Å": {"Al1–C2": 1.98, "C2–C5": 1.54, "C5–C7": 1.53, "C5–C11": 1.53, "Al1–C15": 2.29, "C15–C18": 1.54, "C18–C20": 1.53, "C18–C24": 1.53, "Al1–C28": 1.99, "C28–C31": 1.54, "C31–C33": 1.53, "C31–C37": 1.53}, "bader_charge_e": "not given, as its basins were doubtful", "work_function_eV": {"the_layer_alone": 4.75, "with_it": 4.53}, "wavenumbers_cm-1": "88i 10 31 36 56 67 74 88 98 104 124 133 145 154 172 184 203 222 237 244 248 274 278 297 327 329 338 371 386 392 393 406 416 468 574 623 630 647 676 798 804 821 832 895 898 898 922 930 937 939 940 943 949 996 1010 1053 1069 1102 1145 1147 1152 1158 1163 1167 1191 1194 1299 1301 1304 1307 1311 1320 1340 1346 1347 1353 1364 1365 1378 1386 1392 1426 1429 1433 1436 1437 1439 1448 1449 1449 1451 1451 1460 2864 2882 2883 2892 2902 2907 2921 2923 2923 2928 2930 2932 2941 2957 2985 2986 2987 2990 2992 2994 2998 3001 3003 3022 3025 3030 3030", "to_the_nearest_spectators_Å": ["Al1–I(l) 2.74", "H40–I(l) 2.85", "H27–I(l) 2.86"], "structure_Å": "Al1 0.00 0.00 4.19; C2 1.37 1.40 4.48; H3 2.05 1.49 3.62; H4 0.79 2.35 4.49; C5 2.18 1.34 5.78; H6 1.47 1.36 6.63; C7 3.02 0.07 5.93; H8 3.47 0.01 6.93; H9 3.85 0.06 5.20; H10 2.43 -0.85 5.77; C11 3.08 2.58 5.92; H12 3.63 2.58 6.87; H13 3.81 2.61 5.09; H14 2.49 3.51 5.87; C15 -1.27 0.80 2.46; H16 -1.33 -0.30 2.47; H17 -0.28 1.29 2.44; C18 -2.47 1.57 3.06; H19 -3.12 1.91 2.23; C20 -3.32 0.67 3.96; H21 -2.78 0.43 4.89; H22 -4.25 1.19 4.25; H23 -3.58 -0.28 3.48; C24 -2.06 2.81 3.84; H25 -1.42 2.55 4.70; H26 -2.95 3.32 4.25; H27 -1.52 3.54 3.23; C28 -0.65 -0.76 5.91; H29 -1.39 -0.08 6.38; H30 0.28 -0.58 6.49; C31 -1.08 -2.22 6.14; H32 -0.46 -2.88 5.51; C33 -0.86 -2.63 7.59; H34 0.20 -2.53 7.88; H35 -1.46 -2.00 8.27; H36 -1.16 -3.68 7.76; C37 -2.54 -2.44 5.74; H38 -2.83 -3.50 5.85; H39 -3.21 -1.83 6.37; H40 -2.72 -2.16 4.69; Al(s) -1.30 0.68 0.25; I(l) 0.63 -2.26 2.76; I(l) -3.41 -3.00 2.06; I(l) 1.05 4.22 2.16"}}, "notes": ["On the clean face's lowest proposed path DFT found no saddle, as it only falls towards the products, so there is no top to compare.", "Al(CH3CH(CH2)CH3)3* is bound differently on the clean face (Al to 2 Al; C to 1 Al), so the two faces' values are of unlike states.", "In RPBE the reactant lies above the free molecule at this structure, so barriers and rates from that state mean little there."], "doubts": ["Some of these results are doubtful; see the notes after them."], "notes_on_the_results": {"doubts": ["On PET-MAD 12 of 112 starts of Al(CH3CH(CH2)CH3)3* broke up, so it may split where it reaches the slab, as most of those starts put it in a ready hole in the layer. Its state is only the lowest that stayed whole.", "In rev-vdW-DF2 1 of 4 starts of Al(CH3CH(CH2)CH3)3* on the clean face didn't stay as they were. The lowest of those became Al(CH3CH(CH2)CH3)2* + CH3CH(CH2)CH3*, 0.08 eV above the given state, which may be short-lived.", "The top, with the layer, moves an atom of the slab by about 0.83 Å, so it doesn't simply lie on the face as that was cut."]}, "run_times": ["a search for a fragment's layers with the learned potential PET-MAD (130 atoms): 3,040 s on 16 vCPUs (AMD EPYC).", "anneals by molecular dynamics, and relaxations with a learned potential, and not DFT (120 atoms): 93 s on one shared H100.", "relaxations with a learned potential, and not DFT (120 atoms): 2 s on one shared H100.", "rev-vdW-DF2 relaxation of a slab in our DFT code, 5 runs (120 atoms): 94 to 312 s each on 16 vCPUs (AMD EPYC, Intel Xeon).", "rev-vdW-DF2 single point on a slab in our DFT code, with a search for lower electronic states, 3 runs (120 atoms): 39 to 292 s each on 16 vCPUs (AMD EPYC).", "a search for a fragment's poses with the learned potential PET-MAD (150 atoms): 2,524 s on 16 vCPUs (AMD EPYC).", "a search for a step's saddles with the learned potential PET-MAD, 2 runs (150 to 160 atoms): 2,842 to 3,383 s each on 16 vCPUs (AMD EPYC).", "a search for a fragment's poses among spectators with the learned potential PET-MAD (160 atoms): 2,775 s on 16 vCPUs (AMD EPYC).", "rev-vdW-DF2 search for a saddle and its ends in our DFT code, with the learned potential PET-MAD choosing the steps, 2 runs (160 atoms): 9,858 to 11,024 s each on 16 vCPUs (Intel Xeon).", "r²SCAN+rVV10 single point on a slab in our DFT code, with a search for lower electronic states, 2 runs (120 to 160 atoms): 281 to 979 s each on 16 vCPUs (AMD EPYC, Intel Xeon).", "optB88-vdW single point on a slab in our DFT code, with a search for lower electronic states, 2 runs (120 to 160 atoms): 79 to 142 s each on 16 vCPUs (AMD EPYC).", "RPBE single point on a slab in our DFT code, with a search for lower electronic states, 2 runs (120 to 160 atoms): 76 to 153 s each on 16 vCPUs (AMD EPYC, Intel Xeon).", "rev-vdW-DF2 relaxation of a held top in our DFT code, with the learned potential PET-MAD choosing the steps, 2 runs (160 atoms): 248 to 252 s each on 16 vCPUs (AMD EPYC, Intel Xeon).", "a run of our DFT code that needed more memory (160 atoms): 952 s on 16 vCPUs (Intel Xeon).", "rev-vdW-DF2 single point on a slab in our DFT code, with a search for lower electronic states (160 atoms): 156 s on 32 vCPUs (AMD EPYC).", "rev-vdW-DF2 force constants of an adsorbate by finite differences in our DFT code, 7 runs (160 atoms): 1,265 to 2,776 s each on 16 vCPUs (AMD EPYC, Intel Xeon)."]}